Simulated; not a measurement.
{"formula": "Cu3Sb0.25As0.75S4", "space_group": "I-42m", "property": "random alloy", "of": {"alloy": "Cu3Sb1-xAsxS4", "x": 0.75}, "method": {"name": "r²SCAN on a special quasirandom cell of 128 atoms, at 0 K and without the entropy of mixing; the gap is HSE06's without spin–orbit coupling, self-consistent on one k-point, plus what a dense mesh adds in the end members, and with degenerate band edges averaged", "program": "The DFT code, and icet 4.0 for the arrangement", "known_error": "In our tests on 80 compounds of Cu or Ag, HSE06 missed the measured gap by 0.35 eV on average, and was usually too narrow."}, "notes": ["In our tests two codes' mixing energies differed by up to 1.3 meV per atom, which here would be 0.06 eV in the interaction parameter.", "The cell holds only 4 Sb atoms, so it is a rough stand-in for a random alloy, above all for the bowing.", "The distances are means over each shared site's 4 nearest atoms.", "Coordinates of k are in the reciprocal axes of the conventional cell."], "values": {"band_gap_eV": 0.65, "band_gap_with_spin_orbit_eV": 0.64, "gap_type": "indirect", "valence_top_at": "Γ", "conduction_bottom_at": "zone-boundary point k = (0.5, 0.5, 0)", "least_direct_gap_eV": 0.75, "gaps_to_the_conduction_edge_at_other_points_eV": {"zone-boundary point k = (0.5, 0.5, 0.5)": 0.91}, "bowing_at_this_x_eV": 0.05, "end_members_gaps_in_this_structure_eV": {"Cu3SbS4": 0.43, "Cu3AsS4": 0.73}, "mixing_energy_meV_per_atom": 1.9, "interaction_parameter_eV_per_shared_site": 0.083, "formation_energy_eV_per_atom": -0.29, "density_g_per_cm3": 4.57, "volume_Å3_per_atom": 18.43, "volume_above_vegards_law_percent": 0.0, "mean_nearest_neighbour_distances_Å": {"Sb–S": 2.41, "As–S": 2.27}}, "structure": {"cell": {"a": 5.286, "c": 10.552}, "sites": [["Cu", "2a", 0, 0, 0], ["Cu", "4d", 0, 0.5, 0.25], [{"Sb": 0.25, "As": 0.75}, "2b", 0, 0, 0.5], ["S", "8i", 0.2494, 0.2494, 0.1272]], "relaxed_in": "r²SCAN", "starting_structure": "one between the relaxed Cu3SbS4 and Cu3AsS4, both begun in the structure of Cu3SbS4, which is a measured one from the Crystallography Open Database"}, "ground_state": {"method": "r²SCAN", "program": "dft", "energy_above_hull_meV_per_atom": 22}, "notes_on_the_results": {"notes": ["Among measured and predicted phases the hull is of Cu9As4S12 (R3), Cu9Sb4S12 (R3), CuS (R-3m) and S, and lies 20 meV per atom below the end members in this structure, from which the mixing energy is taken.", "The mixing energy takes the end members on the cell's own k-points, and would be 1.9 meV per atom with them on their usual meshes. In our tests on small cells of metals, the k-points left errors of up to 4 meV per atom in the mixing energy.", "The structure is the supercell's average, in Cu3SbS4's symmetry, and the atoms lie up to 0.13 Å from its sites. A learned potential took the relaxation's first steps, and DFT finished it.", "The formation energy is relative to fcc Cu, black As (not its usual form), rhombohedral Sb and orthorhombic S₈.", "The CuS on the hull lies 8 meV per atom below a measured form, which is in space group P6_3/mmc (COD 9009723)."]}, "run_times": {"this_property": ["r²SCAN single point, 5 runs (8 atoms): from 7 s (200 k-points, spin-polarised, light settings) to 25 s (75 k-points, spin-polarised) on 4 vCPUs, summing to 73 s.", "r²SCAN relaxation (8 atoms, 245 k-points, 3 steps): 18 s on 4 vCPUs (Intel Xeon 6975P-C).", "r²SCAN single point with band energies, 3 runs (8 atoms, 288 k-points): from 12 s (bands at 24 k-points) to 45 s (bands at 153 k-points) on 4 vCPUs, summing to 93 s.", "r²SCAN single point with density of states (8 atoms, 147 k-points, 1,176-point k-mesh for the density of states): 9 s on 4 vCPUs (AMD EPYC 9R45).", "r²SCAN+SOC single point with density of states (8 atoms, 147 k-points, 1,176-point k-mesh for the density of states): 42 s on 4 vCPUs (AMD EPYC 9R45).", "r²SCAN+SOC single point with band energies (8 atoms, 147 k-points, bands at 9 k-points): 64 s on 4 vCPUs (AMD EPYC 7R43).", "The learned potential PET-MAD, first guess at the structure, which DFT may not use (8 atoms): 12 s on 4 vCPUs (Intel Xeon).", "r²SCAN single point, 10 runs (8 atoms): from 4 s (245 k-points, light settings) to 90 s (768 k-points) on 4 vCPUs (AMD EPYC), summing to 4.3 min.", "r²SCAN single point (128 atoms, 48 k-points): 7.3 min on 16 vCPUs (AMD EPYC).", "r²SCAN relaxation (8 atoms, 245 k-points, 4 steps): 9 s on 4 vCPUs (AMD EPYC).", "r²SCAN relaxation (128 atoms, 2×2×2 k-mesh, 4 steps): 2.6 min on 16 vCPUs (AMD EPYC).", "r²SCAN single point with band energies, 4 runs (8 atoms): from 10 s (16 k-points, bands at 3 k-points) to 30 s (400 k-points, bands at 153 k-points) on 4 vCPUs (AMD EPYC), summing to 64 s.", "r²SCAN single point with band energies, 2 runs: 17 s (8 atoms, 400 k-points, bands at 463 k-points) and 45 s (128 atoms, 1 k-point, bands at 3 k-points) on 16 vCPUs (AMD EPYC).", "The learned potential PET-MAD, relaxations of the shaken end members, with the choice of their supercell (128 atoms): 1.9 min on 4 vCPUs (AMD EPYC).", "HSE06 single point with band energies, 4 runs (8 atoms, bands at 3 k-points): from 18 s (5×5×5 k-mesh) to 26 s (16 k-points) on 16 vCPUs (AMD EPYC), summing to 92 s.", "icet and the learned potential PET-MAD, search for a special quasirandom structure, and its relaxation to start DFT from (128 atoms): 47 s on 4 vCPUs (Intel Xeon).", "r²SCAN+SOC single point with band energies, 2 runs (8 atoms, 16 k-points, bands at 3 k-points): 23 to 24 s each on 4 vCPUs (AMD EPYC).", "HSE06 single point with unfolded bands (128 atoms, 1 k-point, bands at 3 k-points): 46 min on 32 vCPUs (AMD EPYC).", "Together these used 29 vCPU-hours.", "Of these, the runs added for a random alloy's supercell (methods run: r²SCAN, a learned potential, HSE06, r²SCAN+SOC) used 29 vCPU-hours.", "A calculation may also rest on runs that weren't added for it.", "Its runs, timed or not, include those on its pure end members."]}}